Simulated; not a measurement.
{"formula": "Cu5O4(PO4)2", "space_group": "P2_1/c", "property": "pair of antisites", "of": {"defect": "O and P on each other's sites", "charge": 0}, "method": {"name": "r²SCAN supercell, relaxed in a fixed cell", "program": "dft", "known_error": "It wasn't checked against measurement; in our tests larger cells changed it by up to 0.52 eV, and may change it by more where the two atoms aren't neighbours or leave their sites."}, "notes": ["An element's sites are numbered in the order in which the structure lists them.", "The remaining notes are on the crystal's structure and ground state.", "Without a U, r²SCAN can turn an insulating oxide or halide with moments into a metal.", "r²SCAN can give a metal moments that are too large, or that the real one lacks, and can choose the wrong order."], "caution": "Some of these results are doubtful; see the notes after them.", "structure": {"cell": {"a": 4.548, "b": 10.19, "c": 8.76, "beta": 92.48}, "sites": [["Cu", "2a", 0, 0, 0], ["Cu", "4e", 0.0308, 0.2367, 0.3665], ["Cu", "4e", 0.0492, 0.5693, 0.864], ["P", "4e", 0.4858, 0.6937, 0.3885], ["O", "4e", 0.135, 0.0868, 0.8299], ["O", "4e", 0.1427, 0.578, 0.0729], ["O", "4e", 0.262, 0.7161, 0.7921], ["O", "4e", 0.3022, 0.6184, 0.5026], ["O", "4e", 0.3295, 0.2051, 0.518], ["O", "4e", 0.3258, 0.1133, 0.2118]], "relaxed_in": "r²SCAN", "starting_structure": "a calculated one from the Materials Project"}, "values": {"energy_to_exchange_two_nearby_atoms_eV": null}, "ground_state": {"method": "r²SCAN", "program": "dft", "energy_above_hull_meV_per_atom": 111, "magnetic_order": "ferromagnetic", "kind_of_order_is_decided_in_this_method": false}, "notes_on_the_results": {"notes": ["Another defect let the crystal relax to a form that is 4 meV per atom lower, so the crystal may be unstable, though in a metal so small a gain may come from the sampling of k-points.", "Its energy isn't settled. Of the 18 atoms over 5.1 Å away, it moves 3 by more than the 0.5 Å that is allowed. The largest such move is O's 1.22 Å, so the supercell may be too small for it, or the crystal unstable. With both atoms back on their own sites, the supercell doesn't return to the crystal's state, but stays 1.77 eV above it. It changes the moments of atoms over 5.1 Å away by up to 0.3 μB, so the supercell has left the crystal's magnetic state. A pair that lies 2.39 eV above the cheapest fails a check. Of the 16 atoms over 5.1 Å away, it moves 1 by more than the 0.5 Å that is allowed. The largest such move is O's 0.54 Å, so the supercell may be too small for it, or the crystal unstable. It changes the moments of atoms over 5.1 Å away by up to 0.5 μB, so the supercell has left the crystal's magnetic state. In a supercell of 76 atoms that repeats every 9.1 Å, the calculation gave 3.20 eV for the exchange of O3–P (1.59 Å). Relaxed again without the swap, the supercell stays 1.77 eV above the undistorted crystal, so the swap is set against the undistorted one, with only 0.05 eV taken off for that. The cell's net moment changed by +3.48 μB. A lone swap's energy in this crystal may be very different, so nothing here counts as a value. A learned potential (PET-OMat) gave DFT its first guess. O5–P (1.54 Å) and O6–P (1.50 Å) don't count, since on relaxing one of the two atoms goes back to its own site. But the exchange of O5–P (1.54 Å) then leaves another defect, with an atom of P 2.1 Å from the nearest P site. That takes only about 2.6 eV, on the relaxation's k-points and with no further check, so the crystal may disorder more easily than its swap suggests.", "The remaining notes are on the crystal's structure and ground state.", "Another structure of this formula, one from the Materials Project in space group P-1, lies 19 meV per atom below the crystal.", "The magnetic order is undecided, since the lowest states are too close to rank with confidence."]}, "run_times": {"this_property": ["The learned potential PET-OMat, relaxations of a supercell with an antisite pair, 2 runs (76 atoms): 2.1 min (5 defect positions) and 2.7 min (9 defect positions) on 16 vCPUs.", "r²SCAN relaxation in a fixed cell, 6 runs (76 atoms, 3×3×3 k-mesh, spin-polarised): from 8.8 min (29 steps) to 42 min (42 steps) on 16 vCPUs, summing to 1.8 h.", "r²SCAN single point, 6 runs (spin-polarised): from 24 s (38 atoms, 54 k-points) to 26 min (76 atoms, 180 k-points) on 16 vCPUs, summing to 66 min.", "Together these used 48 vCPU-hours.", "Its runs, timed or not, include those on the perfect crystal."]}}